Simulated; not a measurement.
{"title": "SiH₃CH₃(g) → SiH₂CH₃* + H*, at two neighbouring rebonded atoms at a step's foot (bare Si and bare Si) on otherwise H-covered Si(001)-2×1 with rebonded SB steps", "sort": "dissociative adsorption", "process": "epitaxy on Si from the vapour, or its doping, pretreatment or contamination", "equation": "SiH₃CH₃(g) → SiH₂CH₃* + H*", "surface": "H-covered Si(001)-2×1 with rebonded SB steps: a strip of the top layer, three dimers long, that repeats every eight surface spacings. The steps cross its dimer rows, and the lower terrace's first atoms are bonded to their edges. Each dangling bond bears H, except at the reacting site. The site is two neighbouring rebonded atoms at a step's foot (Si and Si), which are bare. What it costs to uncover a site isn't counted. In the equation, * marks a group on the surface.", "molecules": ["methylsilane"], "series": [{"series": "dissociative adsorption, as the face changes (reaction: SiH₃CH₃(g) → SiH₂CH₃* + H*; crystal: Si; cover of the other sites: H)", "what_changes": "the face", "here": "(001)-2×1 with rebonded SB steps, at two neighbouring rebonded atoms at a step's foot (bare Si and bare Si)"}, {"series": "dissociative adsorption, as the reaction changes (crystal: Si; face: (001)-2×1 with rebonded SB steps; cover of the other sites: H; at two neighbouring rebonded atoms at a step's foot (bare Si and bare Si))", "what_changes": "the reaction", "here": "SiH₃CH₃(g) → SiH₂CH₃* + H*"}, {"series": "dissociative adsorption, as the cover of the other sites changes (reaction: SiH₃CH₃(g) → SiH₂CH₃* + H*; crystal: Si; face: (001)-2×1 with rebonded SB steps; at two neighbouring rebonded atoms at a step's foot (bare Si and bare Si))", "what_changes": "the cover of the other sites", "here": "H"}, {"series": "dissociative adsorption, as the site changes (reaction: SiH₃CH₃(g) → SiH₂CH₃* + H*; crystal: Si; face: (001)-2×1 with rebonded SB steps; cover of the other sites: H)", "what_changes": "the site", "here": "at two neighbouring rebonded atoms at a step's foot (bare Si and bare Si)"}, {"series": "dissociative adsorption, as the site's atoms change (reaction: SiH₃CH₃(g) → SiH₂CH₃* + H*; crystal: Si; face: (001)-2×1 with rebonded SB steps; cover of the other sites: H; site: two neighbouring rebonded atoms at a step's foot)", "what_changes": "the site's atoms", "here": "at two neighbouring rebonded atoms at a step's foot (bare Si and bare Si)"}], "method": {"slab": "The slab has 7 atomic layers, and was built at the bulk's r²SCAN+rVV10 lattice constants. Its lowest two layers are held, as is the underside's ending of H. The top's reconstruction and cover were chosen, and weren't tested against others. For this record DFT relaxed all but the 128 held atoms of the slab's 294 (Si₂₀₄H₉₀), in a periodic cell of 15.37 by 30.75 Å at 90° (4.73 nm²) that is 25 Å high.", "dft": "Plane-wave PAW DFT in our DFT code, with a cutoff of 510 eV (around which the plane waves fade out), the single k-point (0.25, 0.25), Gaussian smearing of 0.02 eV and a dipole correction. Each gas is one molecule in a box, at the same cutoff. Structures were converged on r²SCAN+rVV10's own forces, to 0.03 eV/Å unless a doubt says otherwise, by our optimiser, in which a learned potential only chooses the next point. Each energy is then a single point with a search for lower electronic states, magnetic ones included. The values in HSE06-D3(BJ), rev-vdW-DF2 and RPBE are such single points on r²SCAN+rVV10's structures, and not those methods' own minima or saddles. RPBE has no dispersion term, so can put a state that dispersion binds, as it does a large adsorbed molecule, far too high.", "search": "Paths were searched with the potential PET-MAD (PET-MAD-S 1.6, learned from r²SCAN without spin), with D3(BJ) added. From 2 choices of reacting atoms it relaxed 112 poses with the bonds half made, tried to climb from 21 of them to saddles, and drove the bonds from 10 other starts, and found 10 paths, repeats included. 4 of the lowest paths were then tried in DFT. The record gives one that runs downhill from the gas if there is one, and otherwise the lowest, preferring those without side reactions. Each saddle has a negative curvature in DFT, and was followed down on both sides. A lower path, or another reaction altogether, may exist. Any barrier between the gas and the path's start wasn't searched for in DFT.", "zero_point_terms": "They are harmonic, from the vibrations of 15 atoms at and around the reacting bonds, with all the others held. Each is for r²SCAN+rVV10's own states, and needn't suit a method whose value is between others."}, "known_errors": ["This sort of step missed our check against measurements. Against 3 measured activation energies of hydrides' and HCl's sticking on Si(001) and Ge(001), with zero-point terms added and the lowest of our mechanisms for each, r²SCAN+rVV10 was off by 0.33 eV on average (98% of their mean size), and too low in each. On the same structures the error was 0.26 eV (77%) in HSE06-D3(BJ), 0.21 eV (62%) in rev-vdW-DF2, 0.19 eV (57%) in RPBE. An apparent activation energy of sticking is only a rough measure of the saddle's energy from the gas.", "In 94 random steps of this kind, a second search with two to four times the tries found a path more than 0.1 eV lower, or one with no barrier, in 6, where barriers averaged 1.0 eV. Six slower ones hadn't ended, and neither search can find a mechanism that wasn't among its routes.", "On our structures, mostly of non-metals, VASP's single points repeated 133 of r²SCAN+rVV10's barriers to 0.008 eV on average (1% of their mean size), and 159 reaction energies to 0.012 eV (1%). A finer k-mesh moved such values by under 0.01 eV on average (under 1%), and by 0.17 eV at most.", "Energies are electronic ones, extrapolated to no smearing, with no zero-point, thermal or entropy terms and no spin–orbit coupling. They hold for this slab and coverage, and the slab's size wasn't varied for this case."], "doubts": ["Some of these results are doubtful; see the notes after them."], "reacting_bonds": {"site_and_mechanism": "SiH₂CH₃ goes to a surface Si atom and H to the other", "bonds_to_form": ["Si295–Si23", "H300–Si24"], "bonds_to_break": ["Si295–H300"]}, "outcome": "One saddle was found on the path.", "values": [{"quantity": "barrier", "definition": "The energy of the saddle less that of the path's start.", "eV": {"r²SCAN+rVV10": 0.08, "HSE06-D3(BJ)": 0.12, "rev-vdW-DF2": 0.09, "RPBE": 0.01}, "agreement": "The slab's 3 methods with dispersion span 0.04 eV.", "zero_point_term_to_add_eV": {"r²SCAN+rVV10": -0.03}}, {"quantity": "saddle's energy from the gas", "definition": "The energy of the saddle less that of the reactants apart. It's negative where the saddle lies below the gas's level.", "eV": {"r²SCAN+rVV10": -0.23, "HSE06-D3(BJ)": -0.34, "rev-vdW-DF2": -0.44, "RPBE": 0.12}, "agreement": "The slab's 3 methods with dispersion agree on the sign, and span 0.21 eV, or 91% of r²SCAN+rVV10's value. RPBE, without dispersion, has the opposite sign to r²SCAN+rVV10.", "zero_point_term_to_add_eV": {"r²SCAN+rVV10": -0.02}}, {"quantity": "reverse barrier", "definition": "The energy of the saddle less that of the path's end.", "eV": {"r²SCAN+rVV10": 2.31, "HSE06-D3(BJ)": 2.35, "rev-vdW-DF2": 2.08, "RPBE": 2.14}, "agreement": "The slab's 3 methods with dispersion span 0.27 eV, or 12% of r²SCAN+rVV10's value.", "zero_point_term_to_add_eV": {"r²SCAN+rVV10": -0.06}}, {"quantity": "largest rise", "definition": "Each method's own largest rise from one state to a later one, between the reactants and the products, among the states that it calculated. In r²SCAN+rVV10 it's from the path's start to the saddle.", "eV": {"r²SCAN+rVV10": 0.08, "HSE06-D3(BJ)": 0.12, "rev-vdW-DF2": 0.09, "RPBE": 0.12}, "agreement": "The slab's 3 methods with dispersion span 0.04 eV.", "zero_point_term_to_add_eV": {"r²SCAN+rVV10": -0.03}}, {"quantity": "adsorption energy", "definition": "The energy of the path's start less that of the reactants apart. It's negative where the gas binds, before it reacts. Only places near the reacting sites were searched.", "eV": {"r²SCAN+rVV10": -0.31, "HSE06-D3(BJ)": -0.46, "rev-vdW-DF2": -0.53, "RPBE": 0.11}, "agreement": "The slab's 3 methods with dispersion agree on the sign, and span 0.22 eV, or 71% of r²SCAN+rVV10's value. RPBE, without dispersion, has the opposite sign to r²SCAN+rVV10.", "zero_point_term_to_add_eV": {"r²SCAN+rVV10": 0.01}}, {"quantity": "reaction energy", "definition": "The energy of the path's end less that of the reactants apart. It's negative where the step releases energy. The product is the minimum in which this path ends, and may not be the lowest.", "eV": {"r²SCAN+rVV10": -2.54, "HSE06-D3(BJ)": -2.69, "rev-vdW-DF2": -2.52, "RPBE": -2.02}, "agreement": "The slab's 3 methods with dispersion agree on the sign, and span 0.17 eV, or 7% of r²SCAN+rVV10's value. RPBE, without dispersion, has the same sign as r²SCAN+rVV10.", "zero_point_term_to_add_eV": {"r²SCAN+rVV10": 0.04}}], "rate_constants": {"about": "log₁₀ of rates in s⁻¹ over one saddle at one site, by harmonic transition-state theory. Each takes its method's energies, and r²SCAN+rVV10's quantum vibrations of the atoms that the zero-point terms cover, with those under 50 cm⁻¹ raised to that. The spread is that of the methods with dispersion. It isn't the whole error, since tunnelling, other paths, anharmonic motion and the other atoms' entropy are left out. None is given where a barrier is too low for the theory, or from a molecule that the method binds by under 3kT. They haven't been checked against measurements, and aren't rates of growth or etching.", "tables": [{"of": "From the gas over the saddle. It's for a free site and an ideal gas at 1 Torr, and holds while adsorbed molecules mostly desorb again. None is given where they would mostly fill the site.", "rates": [{"celsius": 400, "log10_per_second": {"r²SCAN+rVV10": 3.4, "HSE06-D3(BJ)": 4.2, "rev-vdW-DF2": null, "RPBE": 0.7}}, {"celsius": 600, "log10_per_second": {"r²SCAN+rVV10": 3.1, "HSE06-D3(BJ)": 3.8, "rev-vdW-DF2": 4.3, "RPBE": 1.1}, "spread_in_decades": 1.2}, {"celsius": 800, "log10_per_second": {"r²SCAN+rVV10": 3.0, "HSE06-D3(BJ)": 3.5, "rev-vdW-DF2": 4.0, "RPBE": 1.4}, "spread_in_decades": 1.0}, {"celsius": 1000, "log10_per_second": {"r²SCAN+rVV10": 3.0, "HSE06-D3(BJ)": 3.4, "rev-vdW-DF2": 3.8, "RPBE": 1.6}, "spread_in_decades": 0.8}]}, {"of": "From the path's start over the saddle. The molecule can desorb instead, so this doesn't rank gases by how readily they react.", "rates": [{"celsius": 400, "log10_per_second": {"r²SCAN+rVV10": 11.7, "HSE06-D3(BJ)": 11.4, "rev-vdW-DF2": 11.6, "RPBE": null}, "spread_in_decades": 0.3}, {"celsius": 600, "log10_per_second": {"r²SCAN+rVV10": 11.8, "HSE06-D3(BJ)": 11.6, "rev-vdW-DF2": 11.8, "RPBE": null}, "spread_in_decades": 0.2}, {"celsius": 800, "log10_per_second": {"r²SCAN+rVV10": 11.9, "HSE06-D3(BJ)": 11.7, "rev-vdW-DF2": 11.8, "RPBE": null}, "spread_in_decades": 0.2}, {"celsius": 1000, "log10_per_second": {"r²SCAN+rVV10": null, "HSE06-D3(BJ)": 11.8, "rev-vdW-DF2": 11.9, "RPBE": null}}]}, {"of": "Backwards from the path's end over the saddle.", "rates": [{"celsius": 400, "log10_per_second": {"r²SCAN+rVV10": -4.0, "HSE06-D3(BJ)": -4.2, "rev-vdW-DF2": -2.3, "RPBE": -2.7}, "spread_in_decades": 1.9}, {"celsius": 600, "log10_per_second": {"r²SCAN+rVV10": -0.1, "HSE06-D3(BJ)": -0.3, "rev-vdW-DF2": 1.2, "RPBE": 0.9}, "spread_in_decades": 1.5}, {"celsius": 800, "log10_per_second": {"r²SCAN+rVV10": 2.4, "HSE06-D3(BJ)": 2.2, "rev-vdW-DF2": 3.5, "RPBE": 3.2}, "spread_in_decades": 1.3}, {"celsius": 1000, "log10_per_second": {"r²SCAN+rVV10": 4.1, "HSE06-D3(BJ)": 3.9, "rev-vdW-DF2": 5.0, "RPBE": 4.8}, "spread_in_decades": 1.1}]}]}, "notes": ["HSE06-D3(BJ)'s values are less sure, since the program warned of the path's start and the saddle (dispersion reference change)."], "states": {"about": "All of these are r²SCAN+rVV10's, unless a key names another method. An atom's number is its place in the cell, and a bonded neighbour is any atom within about 1.3 times the sum of the covalent radii, which at a saddle can be a mere contact. Energies count from the surface before the step, with any arriving gas far away. An imaginary wavenumber is from DFT's curvature along a direction that the optimiser's model gave, so its size is a lower limit. Stiff vibrations are the harmonic ones above 1300 cm⁻¹, of the atoms around the reacting bonds alone. Bader's charges are left out where their basins were doubtful, and on a slab with covalent bonds between like atoms, where their signs can mislead. Löwdin's are on another scale, and are too positive by the electrons that their orbitals miss, as their mean shows. Atoms' moments are Hirshfeld's. A slab's gap and edges are those of the whole thin slab at its k-points, surface states and underside included, so they aren't the material's own. Those points omit Γ, so they can overstate even the slab's gap, and serve only to compare states. Where a molecule has no bound empty level, its LUMO is a state of its box. The dipole is the whole cell's, and is positive where its positive end is on top.", "in_order": [{"state": "the surface before the step", "is": "a minimum", "bonded_neighbours_Å": {"Si23": "Si55 2.37, Si54 2.38, Si27 2.50", "Si24": "Si55 2.37, Si56 2.38, Si28 2.50"}, "loewdin_charges_e": {"Si23": 0.04, "Si24": 0.04, "mean of all atoms": 0.04}, "moments_muB": {"cell": 0.0, "Si24": -0.59, "Si23": 0.59}, "gap_eV": {"r²SCAN+rVV10": 1.2, "HSE06-D3(BJ)": 1.56}, "band_edges_from_the_vacuum_eV": {"r²SCAN+rVV10": {"highest_filled": -5.09, "lowest_empty": -3.89}, "HSE06-D3(BJ)": {"highest_filled": -5.27, "lowest_empty": -3.71}}, "dipole_e_Å": 0.45}, {"state": "the arriving gas", "is": "a molecule of SiCH₆", "lengths_Å": {"Si295–H300": 1.48}, "stiff_vibrations_per_cm": [1457, 1458, 2216, 2217, 2221, 3039, 3117, 3118], "bonded_neighbours_Å": {"Si295": "H302 1.48, H301 1.48, H300 1.48, C296 1.87", "H300": "Si295 1.48"}, "loewdin_charges_e": {"Si295": 0.74, "H300": -0.1, "mean of all atoms": 0.04}, "homo_lumo_gap_eV": {"r²SCAN+rVV10": 8.06, "HSE06-D3(BJ)": 8.33}}, {"state": "the path's start", "is": "a minimum", "energy_eV": -0.31, "lengths_Å": {"Si295–Si23": 4.6, "H300–Si24": 1.75, "Si295–H300": 1.57}, "stiff_vibrations_per_cm": [1426, 1429, 1794, 2236, 2252, 3022, 3103, 3127], "bonded_neighbours_Å": {"Si23": "Si55 2.43, Si54 2.45, Si27 2.59", "Si24": "H300 1.75, Si55 2.36, Si56 2.38, Si28 2.50", "Si295": "H302 1.48, H301 1.48, H300 1.57, C296 1.85", "H300": "Si295 1.57, Si24 1.75"}, "loewdin_charges_e": {"Si23": -0.22, "Si24": 0.24, "Si295": 0.87, "H300": -0.1, "mean of all atoms": 0.04}, "gap_eV": {"r²SCAN+rVV10": 0.89, "HSE06-D3(BJ)": 1.28}, "dipole_e_Å": 0.8}, {"state": "the saddle", "is": "a saddle", "energy_eV": -0.23, "lengths_Å": {"Si295–Si23": 3.38, "H300–Si24": 1.76, "Si295–H300": 1.61}, "angles_deg": {"H300–Si295–Si23": 67, "Si295–H300–Si24": 170}, "imaginary_wavenumber_per_cm": 51, "stiff_vibrations_per_cm": [1430, 1442, 1613, 2186, 2247, 3022, 3092, 3128], "bonded_neighbours_Å": {"Si23": "Si55 2.39, Si54 2.45, Si27 2.56", "Si24": "H300 1.76, Si55 2.35, Si56 2.40, Si28 2.50", "Si295": "H301 1.48, H302 1.49, H300 1.61, C296 1.86", "H300": "Si295 1.61, Si24 1.76"}, "loewdin_charges_e": {"Si23": -0.17, "Si24": 0.22, "Si295": 0.79, "H300": -0.12, "mean of all atoms": 0.04}, "gap_eV": {"r²SCAN+rVV10": 1.08, "HSE06-D3(BJ)": 1.43}, "dipole_e_Å": 0.65}, {"state": "the path's end", "is": "a minimum", "energy_eV": -2.54, "lengths_Å": {"Si295–Si23": 2.34, "H300–Si24": 1.49, "Si295–H300": 3.77}, "stiff_vibrations_per_cm": [1448, 1450, 2153, 2180, 2185, 3023, 3104, 3111], "bonded_neighbours_Å": {"Si23": "Si295 2.34, Si55 2.39, Si54 2.40, Si27 2.50", "Si24": "H300 1.49, Si55 2.39, Si56 2.40, Si28 2.51", "Si295": "H301 1.49, H302 1.49, C296 1.87, Si23 2.34", "H300": "Si24 1.49"}, "loewdin_charges_e": {"Si23": 0.02, "Si24": 0.17, "Si295": 0.6, "H300": -0.05, "mean of all atoms": 0.04}, "gap_eV": {"r²SCAN+rVV10": 1.42, "HSE06-D3(BJ)": 1.86}, "dipole_e_Å": 0.54}]}, "structures": {"about": "Positions in Å of the reacting groups and the atoms that hold them, with the vacuum along +z. The slab is periodic in its plane, so two bonded atoms may be printed a cell apart. The minima and saddles are r²SCAN+rVV10's.", "the path's start": "Si23 7.70 10.52 14.09; Si24 11.45 10.70 13.43; Si27 7.75 13.06 13.60; Si28 11.46 13.20 13.54; Si54 5.86 9.90 12.60; Si55 9.44 9.84 12.54; Si56 13.49 9.86 12.52; Si295 11.59 8.91 15.93; C296 9.99 8.01 16.10; H297 10.15 7.10 16.69; H298 9.24 8.63 16.58; H299 9.61 7.71 15.12; H300 11.36 10.23 15.12; H301 12.13 9.48 17.19; H302 12.64 8.18 15.19", "the saddle": "Si23 7.80 10.56 13.98; Si24 11.42 10.70 13.50; Si27 7.76 13.09 13.58; Si28 11.45 13.19 13.53; Si54 5.86 9.89 12.63; Si55 9.49 9.85 12.45; Si56 13.47 9.85 12.59; Si295 10.00 9.68 16.38; C296 9.27 8.00 16.09; H297 9.55 7.31 16.90; H298 8.18 8.06 16.02; H299 9.64 7.58 15.16; H300 10.71 10.29 15.06; H301 9.20 10.68 17.11; H302 11.30 9.55 17.10", "the path's end": "Si23 7.71 10.65 13.76; Si24 11.51 10.63 13.74; Si27 7.75 13.15 13.55; Si28 11.47 13.13 13.57; Si54 5.77 9.88 12.57; Si55 9.60 9.86 12.53; Si56 13.45 9.88 12.56; Si295 7.83 10.08 16.02; C296 8.02 8.24 16.29; H297 8.13 8.00 17.35; H298 7.14 7.70 15.91; H299 8.89 7.85 15.76; H300 11.50 10.14 15.14; H301 6.61 10.59 16.70; H302 8.99 10.81 16.59"}, "notes_on_the_results": {"doubts": ["At the saddle none of the step's own bonds is clearly forming or breaking: each is either well beyond a bond's length or little changed by the unstable mode, in which H302 moves most. So it's either a very loose saddle or that of another motion on the way, such as a group's turning. Values that rest on it are this path's, and a better path may lie lower."]}, "run_times": ["relaxations with the learned potential PET-MAD and D3(BJ) (294 atoms): 71 s on 8 vCPUs (AMD EPYC).", "r²SCAN+rVV10 relaxation in our DFT code, with the learned potential PET-MAD choosing the steps, 8 runs (294 to 302 atoms): 147 to 1,146 s each on 16 vCPUs (AMD EPYC, Intel Xeon).", "a run of our DFT code that needed more memory, 13 runs (294 to 302 atoms): 113 to 504 s each on 16 vCPUs (AMD EPYC, Intel Xeon).", "r²SCAN+rVV10 single point in our DFT code, with a search for lower electronic states, 11 runs (294 to 302 atoms): 203 to 809 s each on 32 vCPUs (AMD EPYC, Intel Xeon).", "search for the step's paths with the learned potential PET-MAD and D3(BJ) (302 atoms): 3,865 s on 16 vCPUs (Intel Xeon).", "r²SCAN+rVV10 relaxation of a molecule in our DFT code, with the learned potential PET-MAD choosing the steps (8 atoms): 19 s on 8 vCPUs (AMD EPYC).", "r²SCAN+rVV10 single point of a molecule in our DFT code, with a search for lower electronic states (8 atoms): 18 s on 8 vCPUs (AMD EPYC).", "r²SCAN+rVV10 search for saddles and their ends in our DFT code, with the learned potential PET-MAD choosing the steps (302 atoms): 9,989 s on 16 vCPUs (AMD EPYC).", "rev-vdW-DF2 single point of a molecule in our DFT code, with a search for lower electronic states (8 atoms): 14 s on 8 vCPUs (AMD EPYC).", "RPBE single point of a molecule in our DFT code, with a search for lower electronic states (8 atoms): 9 s on 8 vCPUs (AMD EPYC).", "HSE06-D3(BJ) single point of a molecule in our DFT code, with a search for lower electronic states (8 atoms): 14 s on 8 vCPUs (AMD EPYC).", "rev-vdW-DF2 single point in our DFT code, with a search for lower electronic states (294 atoms): 193 s on 32 vCPUs (AMD EPYC).", "RPBE single point in our DFT code, with a search for lower electronic states (294 atoms): 296 s on 16 vCPUs (AMD EPYC).", "HSE06-D3(BJ) single point in our DFT code, with a search for lower electronic states (294 atoms): 47 s on one H200.", "rev-vdW-DF2 single points on 3 structures in our DFT code, with a search for lower electronic states (302 atoms): 597 s on 32 vCPUs (Intel Xeon).", "RPBE single points on 3 structures in our DFT code, with a search for lower electronic states (302 atoms): 937 s on 16 vCPUs (Intel Xeon).", "HSE06-D3(BJ) single points on 3 structures in our DFT code, with a search for lower electronic states (302 atoms): 146 s on one H200.", "r²SCAN+rVV10 force constants by finite differences in our DFT code, 4 runs (294 to 302 atoms): 3,426 to 4,461 s each on 16 vCPUs (AMD EPYC).", "r²SCAN+rVV10 force constants by finite differences in our DFT code (8 atoms): 98 s on 8 vCPUs (AMD EPYC)."]}